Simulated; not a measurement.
{"formula": "Dy3BeCrS7", "space_group": "P6_3", "property": "relaxed structure and formation energy", "method": {"name": "r²SCAN", "program": "our DFT code", "known_error": "On compounds of trivalent lanthanides with 4f in the core in our tests, it missed measured volumes by 1.5% and five formation enthalpies by 0.1 eV per atom on average. Its competing phases and elements may have used one too. Put on one zero, their energies agreed within 0.13 meV per atom in nine of ten, but about one magnetic run in fifty ended in another state."}, "notes": ["A learned potential took the relaxation's first steps, and DFT finished it. No distortion of lower symmetry was looked for, except any that an order of spins or orbitals brings, so the crystal may be unstable against one.", "The hull is built from a list of measured and predicted phases of these elements, in the same method. Most of those were relaxed by a learned potential and then loosely by DFT, which in a few left the potential's cell as it was.", "A label such as S1 counts that element's sites, in the structure's order.", "Our list of phases has no other structure of this formula, so none was compared.", "Dy is calculated as trivalent, with its 4f electrons held in the core, so their moment and levels are left out. Its PAW file is pslibrary's, regenerated with an added f projector that was set by agreement with VASP.", "Holding 4f in the core leaves false steps in formation energy from one lanthanide to the next. The energy above the hull mostly cancels these steps. A frozen 4f shell overstates the lanthanides' contraction. In our r²SCAN tests against measured cells, insulators' volumes were typically 2% too large with Pr or Nd and 1 to 2% too small with Dy to Tm, against 0.5% too large with Y, La or Lu.", "r²SCAN can choose the wrong magnetic order, or give one to a crystal that really has none."], "caution": "Some of these results are doubtful; see the notes after them.", "values": {"formation_energy_eV_per_atom": -1.888, "energy_above_hull_meV_per_atom": 43, "band_gap_eV": 1.45, "gap_is_direct": false, "least_direct_gap_eV": 1.46, "density_g_per_cm3": 5.4, "volume_Å3_per_atom": 19.81, "magnetic_order_without_4f_moments": "antiferromagnetic", "kind_of_order_is_decided_in_this_method": true, "net_moment_without_4f_moments_μB_per_formula_unit": 0.0, "dimensions_of_bonding": 3, "is_polar": true, "nearest_neighbours_Å": {"Be–S": 2.11, "Cr–S": 2.39, "Dy–S": 2.66}, "neighbours": {"Dy": "7 S at 2.66 to 2.97 Å [1 more S at 3.80 Å]", "Be": "4 S at 2.11 Å [BeS₄ tetrahedron, angles 106 to 113°]", "Cr": "6 S (3 at 2.39 and 3 at 2.44 Å) and 2 Cr at 3.01 Å [CrS₆ octahedron, angles 84 to 95°]", "S1": "1 Be at 2.11 Å and 3 Dy at 2.69 Å", "S2": "2 Cr at 2.39 and 2.44 Å (77° apart) and 3 Dy (1 at 2.85, 1 at 2.86 and 1 at 2.97 Å)", "S3": "1 Be at 2.11 Å and 3 Dy (1 at 2.66, 1 at 2.77 and 1 at 2.90 Å)"}, "shortest_distances_of_other_pairs_Å": {"Dy–Be": 3.37, "Dy–Cr": 3.45, "Dy–Dy": 3.96}, "lowest_mixture_of_other_formulas": [{"formula": "Dy3CrS6", "space_group": "Pnnm", "share_of_atoms": 0.833, "formation_energy_eV_per_atom": -2.074, "structure_is_from": "the Materials Project"}, {"formula": "BeS", "space_group": "F-43m", "share_of_atoms": 0.167, "formation_energy_eV_per_atom": -1.222, "structure_is_from": "the Materials Project"}], "energy_above_that_mixture_meV_per_atom": 43}, "structure": {"cell": {"a": 9.552, "c": 6.016}, "sites": [["Dy", "6c", 0.1552, 0.3949, 0], ["Be", "2b", "1/3", "2/3", 0.4127], ["Cr", "2a", 0, 0, 0.3301], ["S", "2b", "1/3", "2/3", 0.7629], ["S", "6c", 0.096, 0.2275, 0.5863], ["S", "6c", 0.1005, 0.5785, 0.2788]], "relaxed_in": "r²SCAN", "before_relaxation": {"source": "a calculated one from the Materials Project", "space_group": "P6_3", "cell": {"a": 9.584, "c": 6.016}, "sites": [["Dy", "6c", 0.1488, 0.3927, 0], ["Be", "2b", "1/3", "2/3", 0.416], ["Cr", "2a", 0, 0, 0.3068], ["S", "2b", "1/3", "2/3", 0.7661], ["S", "6c", 0.0895, 0.2274, 0.5658], ["S", "6c", 0.1021, 0.5815, 0.2798]]}}, "notes_on_the_results": {"notes": ["Through its 7 S, Dy shares a face with 1 Cr, edges with 4 Dy, 1 Be and 1 Cr, and corners with 6 Dy, 2 Be and 1 Cr. Through its 4 S, Be shares edges with 3 Dy, and corners with 6 Dy. Through its 6 S, Cr shares faces with 3 Dy and 2 Cr, edges with 3 Dy, and corners with 3 Dy.", "The formation energy is relative to hcp Dy (taken without spin, though weak 5d moments would lower that metal by about 20 meV per atom in r²SCAN with 4f frozen), hcp Be, antiferromagnetic bcc Cr and orthorhombic S₈.", "The band gap is indirect, from Γ to a point near k = (0, 0, 0.05). At their nearest, the two edges' k-points lie 0.05 Å⁻¹ apart. The least direct gap lies at Γ. Here k is in the reciprocal axes of the conventional cell.", "Without a U, the gap in r²SCAN of a compound with moments on an open d shell can be several times too narrow."]}, "run_times": {"relaxation_and_ground_state": ["The learned potential PET-OMat, first guess at the structure, which DFT may not use (24 atoms): 7 s on 4 vCPUs (Intel Xeon).", "Our DFT code, r²SCAN single point, 3 runs (24 atoms, 36 k-points): from 20 s (light settings) to 43 s (spin-polarised) on 4 vCPUs (AMD EPYC), summing to 98 s.", "Our DFT code, r²SCAN single point, 8 runs (spin-polarised): from 13 s (24 atoms, 4×4×4 k-mesh, light settings) to 71 s (48 atoms, 32 k-points, light settings) on 16 vCPUs (AMD EPYC), summing to 4.9 min.", "Our DFT code, r²SCAN relaxation, 4 runs (spin-polarised): from 29 s (24 atoms, 36 k-points, 5 steps) to 62 s (48 atoms, 12 k-points, 5 steps) on 16 vCPUs (AMD EPYC), summing to 2.9 min.", "Our DFT code, r²SCAN single point with band energies, 3 runs (24 atoms, 96 k-points, spin-polarised): from 28 s (bands at 4 k-points) to 66 s (bands at 59 k-points) on 16 vCPUs (AMD EPYC), summing to 2.1 min.", "Together these used 2.8 vCPU-hours."]}}